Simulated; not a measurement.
{"title": "On bare hexagonal La₂O₃(0001), one La atom takes 2 hfac", "sort": "removal by an acid", "process": "A model of a step in thermal atomic layer etching. Materials and reagents are varied systematically, so this pair needn't be a known or workable etch.", "surface": "bare hexagonal La₂O₃(0001). The reacting atom is one of the top La atoms, chosen for its low coordination. It starts with 6 O as neighbours.", "notation": "Each energy is that of its equation's right side less the left, so it's negative where energy is released. What isn't in square brackets is a gas. hfac is hexafluoroacetylacetonate.", "series": [{"series": "On oxides, a metal atom takes 2 hfac", "what_changes": "the surface", "here": "bare hexagonal La₂O₃(0001)"}, {"series": "On bare hexagonal La₂O₃(0001), one La atom takes 2 of an anionic ligand", "what_changes": "the ligand", "here": "hfac"}, {"series": "On bare hexagonal La₂O₃(0001), one La atom takes one hfac after another", "what_changes": "their number", "here": 2}], "method": {"slab": "The slab was cut from the bulk crystal, with 2 layers of five planes, of which the lowest is held. Its back is bare and relaxed. For this record DFT relaxed all but the 45 held atoms of the slab's 90 (La₃₆O₅₄), in a periodic cell of 11.79 by 11.79 Å at 120° (1.20 nm²) that is 30 Å high.", "dft": "Plane-wave PAW DFT in our DFT code, with a cutoff of 570 eV (around which the plane waves fade out), a 2×2 mesh of k-points shifted from Γ by 0.5 and 0.5 of a step, Gaussian smearing of 0.02 eV and a dipole correction. Each gas is one molecule in a box, at the same cutoff. Structures were converged on r²SCAN+rVV10's own forces, to 0.03 eV/Å unless a doubt says otherwise, by our optimiser, in which a learned potential only chooses the next point. Each energy is then a single point with a search for lower electronic states, magnetic ones included. The values in HSE06-D3(BJ), rev-vdW-DF2, RPBE and ωB97M-V are such single points on r²SCAN+rVV10's structures, and not those methods' own minima or saddles. RPBE has no dispersion term, so can put a state that dispersion binds, as it does a large adsorbed molecule, far too high.", "search": "Each changed surface was searched with the potential PET-MAD-S 1.6, learned from r²SCAN without spin, with D3(BJ) added, in 432 relaxations from random starts, short hot dynamics, ligands placed anew, hops of anions and hops of protons. Only forms in which every ligand is whole and bonded to the reacting atom, and no other metal atom has moved by over 1.6 Å, were counted. Those counts include a deeper search, from new starts and with more moves of anions, for the surface with 1 hfac on its La atom and 1 H on its O atoms and the surface with 2 hfac on its La atom and 2 H on its O atoms. Molecules' shapes and spins were searched with the learned potential OrbMol-v2. DFT relaxed the lowest one or few of each, and its own lowest is given. A lower form may exist."}, "known_errors": ["This sort missed our check against whether acetylacetone etches oxide powders continuously, a little or not at all, which tests only an order. Over 9 cases, the energy of an atom's whole removal from one flat face in r²SCAN+rVV10 put 7 of 20 like pairs (35%) in the measured order, where the mark was 75% and chance gives 50%. So these energies alone don't tell which oxides an acid etches. No other acid was tested. Split afterwards, 4 of 6 pairs of one valence were right, but only 3 of the other 14. The likely reason is that these energies lack the entropy of the gas that is used up, and so favour a metal that takes more ligands.", "A search with twice the effort and another seed led DFT to a form of one of the changed surfaces over 0.1 eV lower in 11 of 46 repeated cases (by up to 1.33 eV). Those repeats were made without any deeper search. On halides, slabs with 1.5 to 2.1 times the atoms changed 12 cases' energies by 0.076 eV on average (2.1% of their mean size), and by at most 0.22. VASP, on the same structures and where it found the same total moments, changed 26 cases' energies by 0.035 eV on average (1.3% of their mean size), and by at most 0.18. A finer k-mesh changed 24 cases' energies by 0.007 eV on average (0.2% of their mean size), and by at most 0.08.", "With two or more ligands on the atom, one search alone can miss a far lower form. ", "Molecules and crystals passed our check of the changes between like cases, against measured or tabulated enthalpies, which include the vibrations that these energies lack. r²SCAN+rVV10's mean errors, with their shares of the enthalpies' mean size, were 0.17 eV (5%) for 19 sublimations of halides, 0.10 eV (9%) for 13 gaseous dimers and adducts, 0.31 eV (33%) for 9 gas reactions that each exchange two to four F for Cl (half of it from InF₃ alone) and 0.33 eV (35%) for 4 reactions that form gaseous acetylacetonates. In the first two groups its values mostly lie above the enthalpies. On r²SCAN+rVV10's structures the four shares were 4, 8, 50 and 52% in HSE06-D3(BJ); 11, 10, 39 and 46% in rev-vdW-DF2; 43, 42, 41 and 53% in RPBE; 4, 5, 35 and 24% in ωB97M-V.", "Energies are electronic ones, extrapolated to no smearing, with no zero-point, thermal or entropy terms and no spin–orbit coupling. They hold for this slab and coverage, and the slab's size wasn't varied for this case.", "These are differences between minima. No barrier was calculated, nor any decomposition of the ligands, and each gas is the one written molecule, though some would condense or form larger ones."], "values": [{"quantity": "energy to take up the last ligand from its acid", "definition": "[the surface with 1 hfac on its La atom and 1 H on its O atoms] + Hhfac → [the surface with 2 hfac on its La atom and 2 H on its O atoms]", "eV": {"r²SCAN+rVV10": -2.94, "HSE06-D3(BJ)": -2.88, "rev-vdW-DF2": -2.48, "RPBE": -0.91, "ωB97M-V": -3.04}, "agreement": "The 4 methods with dispersion agree on the sign, and span 0.56 eV, or 19% of r²SCAN+rVV10's value. RPBE, without dispersion, has the same sign as r²SCAN+rVV10."}], "states": {"about": "All of these are r²SCAN+rVV10's, unless a key names another method. An atom's number is its place in the cell, and a bonded neighbour is any atom within about 1.3 times the sum of the covalent radii. A slab's gap and edges are those of the whole thin slab at its k-points, surface states and underside included, so they aren't the material's own. Those points omit Γ, so they can overstate even the slab's gap, and serve only to compare states. The dipole is the whole cell's, and is positive where its positive end is on top. Numbers differ from state to state. Positions are those of the reacting atom, its ligands and their bonded neighbours, or of the atoms around a vacancy, with the vacuum along +z.", "each": [{"state": "the starting surface", "formula": "La₃₆O₅₄", "bonded_neighbours_Å": {"La78": "O87 2.35, O90 2.35, O86 2.35, O69 2.72, O70 2.72, O72 2.72"}, "bonds_that_tie_it_to_the_surface_Å": {"La78": [2.35, 2.35, 2.35, 2.72, 2.72, 2.72]}, "bader_charges_e": {"La78": 2.09}, "gap_eV": {"r²SCAN+rVV10": 4.45, "HSE06-D3(BJ)": 5.39}, "band_edges_from_the_vacuum_eV": {"r²SCAN+rVV10": {"highest_filled": -5.74, "lowest_empty": -1.29}, "HSE06-D3(BJ)": {"highest_filled": -6.37, "lowest_empty": -0.98}}, "dipole_e_Å": 0.01, "positions_Å": "O69 0.00 6.80 14.16; O70 1.96 10.20 14.16; O72 3.92 6.80 14.16; La78 1.96 7.94 15.67; O86 1.96 5.67 16.27; O87 0.00 9.07 16.27; O90 3.92 9.07 16.27"}, {"state": "the surface with 1 hfac on its La atom and 1 H on its O atoms", "formula": "La₃₆C₅H₂O₅₆F₆", "other_starts_relaxed_by_dft_lie_higher_by_eV": [0.02, 0.02, 0.02], "bonded_neighbours_Å": {"La78": "O86 2.30, O90 2.34, O87 2.35, O72 2.59, O103 2.77, O69 2.95, O70 3.06", "H105": "O88 0.96"}, "bonds_that_tie_it_to_the_surface_Å": {"La78": [2.3, 2.34, 2.35, 2.59, 2.95, 3.06]}, "ligands'_bonds_to_metal_atoms_Å": ["hfac: O91–La75 2.82, O91–La76 2.73, F95–La73 2.81, F101–La74 2.82, O103–La75 2.83, O103–La78 2.77"], "rise_from_its_starting_place_Å": 0.05, "bader_charges_e": {"La78": 2.11, "O91": -1.25, "O103": -1.25, "sum over the ligands": -0.91}, "gap_eV": {"r²SCAN+rVV10": 2.27, "HSE06-D3(BJ)": 3.28}, "dipole_e_Å": -0.03}, {"state": "the surface with 2 hfac on its La atom and 2 H on its O atoms", "formula": "La₃₆C₁₀H₄O₅₈F₁₂", "other_starts_relaxed_by_dft_lie_higher_by_eV": [0.05, 0.05, 0.05], "bonded_neighbours_Å": {"La78": "8 O at 2.33 to 2.80", "H91": "O90 0.96", "H120": "O84 0.96"}, "bonds_that_tie_it_to_the_surface_Å": {"La78": [2.33, 2.34, 2.59, 2.68, 2.72]}, "ligands'_bonds_to_metal_atoms_Å": ["hfac: O92–La75 2.71, O92–La78 2.66, F102–La77 2.92, O104–La78 2.61", "hfac: O106–La75 2.92, O106–La76 2.69, O118–La76 2.73, O118–La78 2.80"], "rise_from_its_starting_place_Å": 0.07, "bader_charges_e": {"La78": 2.17, "O92": -1.24, "O104": -1.22, "O106": -1.23, "O118": -1.24, "sum over the ligands": -1.79}, "gap_eV": {"r²SCAN+rVV10": 2.01, "HSE06-D3(BJ)": 3.04}, "band_edges_from_the_vacuum_eV": {"r²SCAN+rVV10": {"highest_filled": -5.6, "lowest_empty": -3.59}, "HSE06-D3(BJ)": {"highest_filled": -6.24, "lowest_empty": -3.21}}, "dipole_e_Å": -0.02, "positions_Å": "O70 2.50 10.29 14.33; O72 4.12 7.09 14.30; La73 -3.88 11.44 15.74; La75 -1.85 7.90 15.72; La76 0.02 11.43 15.67; La77 4.05 4.59 15.67; La78 2.05 8.01 15.73; La79 3.92 11.46 15.83; O84 -3.95 9.03 16.75; O86 1.97 5.68 15.56; O87 0.08 9.13 15.20; O90 4.16 9.13 16.74; H91 4.04 8.93 17.68; O92 0.15 7.40 17.49; C93 0.10 6.74 18.56; C94 -1.25 6.72 19.30; F95 -2.20 7.40 18.62; F96 -1.13 7.32 20.50; F97 -1.69 5.48 19.51; C98 1.14 6.04 19.19; C99 2.48 6.14 18.78; C100 3.50 5.23 19.48; F101 3.02 4.55 20.53; F102 3.92 4.30 18.57; F103 4.57 5.91 19.88; O104 2.97 6.86 17.89; H105 0.90 5.45 20.06; O106 -1.40 10.13 17.55; C107 -1.18 10.60 18.69; C108 -2.46 10.92 19.50; F109 -2.25 11.66 20.58; F110 -3.36 11.58 18.72; F111 -3.06 9.78 19.88; C112 0.05 10.83 19.31; C113 1.27 10.49 18.70; C114 2.56 10.63 19.54; F115 3.11 9.41 19.73; F116 3.47 11.36 18.86; F117 2.39 11.20 20.73; O118 1.46 10.06 17.55; H119 0.06 11.24 20.31; H120 -3.81 9.07 17.71"}, {"state": "Hhfac", "formula": "C₅H₂O₂F₆", "bonded_neighbours_Å": {"H1": "O14 1.01"}, "bader_charges_e": {"H1": 0.65, "O14": -1.16}}]}, "run_times": ["r²SCAN+rVV10 relaxation in our DFT code, with the learned potential PET-MAD choosing the steps, 9 runs (90 to 120 atoms): 78 to 601 s each on 16 vCPUs (AMD EPYC, Intel Xeon).", "r²SCAN+rVV10 single point in our DFT code, with a search for lower electronic states, 9 runs (90 to 120 atoms): 175 to 682 s each on 16 vCPUs (AMD EPYC, AMD EPYC 9755, Intel Xeon).", "search for low forms with the learned potential PET-MAD and D3(BJ), 6 runs (92 to 120 atoms): 1,470 to 3,629 s each on 16 vCPUs (AMD EPYC, Intel Xeon).", "search for low forms with the learned potential PET-MAD and D3(BJ) (90 atoms): 1,950 s on 32 vCPUs (AMD EPYC).", "rev-vdW-DF2 single point in our DFT code, with a search for lower electronic states, 3 runs (90 to 120 atoms): 117 to 236 s each on 16 vCPUs (AMD EPYC, Intel Xeon).", "RPBE single point in our DFT code, with a search for lower electronic states, 3 runs (90 to 120 atoms): 113 to 425 s each on 16 vCPUs (AMD EPYC, Intel Xeon).", "HSE06-D3(BJ) single point in our DFT code, with a search for lower electronic states (90 atoms): 36 s on one H200.", "ωB97M-V single point in our DFT code, with a search for lower electronic states (90 atoms): 90 s on one H200.", "HSE06-D3(BJ) single point in our DFT code, with a search for lower electronic states, 2 runs (105 to 120 atoms): 1,295 to 1,874 s each on 16 vCPUs (AMD EPYC).", "a run of our DFT code that needed more memory, 2 runs (105 to 120 atoms): 1,816 to 3,083 s each on 16 vCPUs (AMD EPYC, AMD EPYC 9755).", "ωB97M-V single point in our DFT code, with a search for lower electronic states, 2 runs (105 to 120 atoms): 109 to 113 s each on one H100.", "search for a molecule's low forms with the learned potential OrbMol-v2 (15 atoms): 82 s on 8 vCPUs (AMD EPYC).", "r²SCAN+rVV10 relaxation of a molecule in our DFT code, with the learned potential OrbMol-v2 choosing the steps (15 atoms): 27 s on 16 vCPUs (AMD EPYC).", "r²SCAN+rVV10 single point of a molecule in our DFT code, with a search for lower electronic states (15 atoms): 29 s on 16 vCPUs (AMD EPYC).", "rev-vdW-DF2 single point of a molecule in our DFT code, with a search for lower electronic states (15 atoms): 20 s on 16 vCPUs (AMD EPYC).", "RPBE single point of a molecule in our DFT code, with a search for lower electronic states (15 atoms): 13 s on 16 vCPUs (AMD EPYC).", "HSE06-D3(BJ) single point of a molecule in our DFT code, with a search for lower electronic states (15 atoms): 19 s on one H200.", "ωB97M-V single point of a molecule in our DFT code, with a search for lower electronic states (15 atoms): 22 s on one H200."]}